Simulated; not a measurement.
{"formula": "Zr3NiAu2Zn3", "space_group": "P-62m", "property": "plasma frequency and Fermi velocity", "method": {"name": "r²SCAN", "program": "The DFT code and BoltzTraP2 26.3.1", "known_error": "In our tests on 28 metals, its plasma frequencies missed the measured ones by 13% in the median and were mostly too high, most of all in the magnets Fe and FeSn, at 1.7 and 2.6 times the measured."}, "notes": ["BoltzTraP2 interpolated the bands from 273 irreducible k-points. The sums over the Fermi surface are at 300 K, without spin–orbit coupling. The plasma frequency is Drude's, unscreened. All electrons are taken to have one mean free path λ, which isn't calculated. Correlations that make electrons heavier are left out."], "caution": "The crystal's structure or ground state is in some doubt; see the notes after the results.", "structure": {"cell": {"a": 7.064, "c": 3.611}, "sites": [["Zr", "3f", 0.3852, 0, 0], ["Ni", "1a", 0, 0, 0], ["Au", "2d", "1/3", "2/3", 0.5], ["Zn", "3g", 0.754, 0, 0.5]], "relaxed_in": "r²SCAN", "starting_structure": "a calculated one from the Open Quantum Materials Database"}, "values": {"plasma_frequency_eV": 3.06, "rms_fermi_velocity_1e5_m_per_s": 2.74, "resistivity_times_mean_free_path_1e-16_ohm_m2": 16.0, "lowest_plasma_frequency_eV": 1.66, "highest_plasma_frequency_eV": 4.75, "resistivity_times_mean_free_path_along_best_axis_1e-16_ohm_m2": 7.17, "resistivity_times_mean_free_path_along_worst_axis_1e-16_ohm_m2": 41.7}, "ground_state": {"method": "r²SCAN", "program": "dft", "energy_above_hull_meV_per_atom": 32, "magnetic_order": "none"}, "notes_on_the_results": {"notes": ["The plasma frequency is 1.66 eV in the ab plane and 4.75 along c, with a root mean square of 3.06. On their own k-mesh, these sums have 0.83 states per eV and atom at the Fermi level.", "The resistivity times λ is 41.7 × 10⁻¹⁶ Ω m² in the ab plane and 7.17 along c, with a harmonic mean of 16.0.", "The remaining notes are on the crystal's structure and ground state.", "Started from a learned potential's guess instead, DFT relaxes the crystal into another form, with space group P-62m and 17.32 Å³ per atom, which is 10 meV per atom lower, and which the energy above the hull doesn't count."]}, "run_times": {"this_property": ["r²SCAN single point with band energies (9 atoms, 396 k-points, bands at 56 k-points): 21 s on 4 vCPUs (AMD EPYC).", "r²SCAN single point with band energies, 4 runs (9 atoms, 396 k-points): from 12 s (bands at 140 k-points) to 29 s (bands at 320 k-points) on 16 vCPUs (AMD EPYC), summing to 78 s.", "BoltzTraP2, band interpolation and Boltzmann transport, 3 runs (9 atoms, 6 bands): from 3 s (56 irreducible k-points) to 4 s (140 irreducible k-points) on 4 vCPUs (AMD EPYC), summing to 10 s.", "Together these used 23 vCPU-minutes."]}}